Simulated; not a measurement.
{"formula": "Cs3Cu2MnCl8", "space_group": "P2_1/m", "property": "band gap", "method": {"name": "HSE06, without phonons or spin–orbit coupling", "program": "dft", "known_error": "In our tests HSE06 and r²SCAN disagreed on which magnets are half-metals, as on Co₂MnSi and Co₂FeSi, and we have no test of one spin's gap against measurement."}, "notes": ["HSE06 exaggerates a metal's splitting of the spins, and can make a half-metal of one that really has no such gap, or no moments.", "The calculation keeps the crystal's symmetry, so it could miss a gap that needs orbitals or charges to order, or atoms to pair.", "The remaining notes are on the crystal's structure and ground state.", "r²SCAN binds monovalent Cu in halides too weakly against divalent Cu and the metal, by 0.3 to 0.5 eV for each Cu atom in our tests against measurement. So it makes the real CuCl, CuBr and CuI unstable, and halides with less Cu too stable.", "r²SCAN+U+rVV10 can choose the wrong magnetic order, or give one to a crystal that really has none."], "caution": "The crystal's structure or ground state is in some doubt; see the notes after the results.", "values": {"band_gap_eV": 0.0, "gap_of_one_spin_eV": 5.13, "sizes_of_the_largest_moments_within_atomic_spheres_μB": {"Mn": 4.43, "Cu": 0.36}}, "structure": {"cell": {"a": 9.232, "b": 7.083, "c": 12.373, "beta": 91.35}, "sites": [["Cs", "2e", 0.0103, 0.25, 0.2646], ["Cs", "2e", 0.3467, 0.25, 0.9165], ["Cs", "2e", 0.6471, 0.25, 0.591], ["Cu", "2e", 0.2223, 0.25, 0.5856], ["Cu", "2e", 0.7763, 0.25, 0.9204], ["Mn", "2e", 0.5057, 0.25, 0.251], ["Cl", "2e", 0.3493, 0.25, 0.4125], ["Cl", "2e", 0.6792, 0.25, 0.0851], ["Cl", "2e", 0.9912, 0.25, 0.8521], ["Cl", "2e", 0.9937, 0.25, 0.5435], ["Cl", "4f", 0.327, 0.5041, 0.6698], ["Cl", "4f", 0.3452, 0.0098, 0.1629]], "relaxed_in": "r²SCAN+U+rVV10 (U = 1.7 eV on Mn)", "starting_structure": "a calculated one from the Alexandria database"}, "ground_state": {"method": "r²SCAN+U+rVV10", "program": "dft", "energy_above_hull_meV_per_atom": 42, "band_gap_eV": 0.0, "magnetic_order": "ferrimagnetic", "kind_of_order_is_decided_in_this_method": false}, "notes_on_the_results": {"notes": ["The bands touch, cross or nearly do, so any gap is under 0.05 eV.", "The band edges aren't followed once the gap has closed, so how far the bands overlap or have crossed is unknown.", "It is a half-metal in HSE06: the minority spin has a gap of 5.13 eV, with the Fermi level about 1.4 eV above the gap's lower edge.", "In r²SCAN+U+rVV10 it is a half-metal too.", "The remaining notes are on the crystal's structure and ground state.", "The crystal's relaxation began in space group P-3m1 with 14 atoms in the primitive cell, and didn't keep that symmetry.", "The magnetic order is undecided, since an order that lay near or below parallel spins in rougher runs has no final run on this structure.", "The ground state's Fermi level lies about 0.2 eV below a gap of about 3.0 eV, with 2 holes between them for every 28 atoms.", "The crystal comes out as a metal with its U, which suits insulators: a U favours moments, and an order of charges or orbitals that would open a gap can be missed."]}, "run_times": {"this_property": ["HSE06 single point with band energies, 2 runs (28 atoms, 12 k-points, bands at 12 k-points, spin-polarised): 2.6 min each on 32 vCPUs (Intel Xeon).", "PBEsol+U single point, 2 runs (28 atoms, 4 k-points, spin-polarised): 22 to 29 s each on 4 vCPUs (Intel Xeon).", "PBEsol+U search for the lowest filling of the orbitals (28 atoms, 4 k-points, spin-polarised, light settings): 40 s on 4 vCPUs (Intel Xeon).", "Together these used 2.9 vCPU-hours."]}}